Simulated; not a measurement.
{"material": "amorphous Zn₆₃Ga₂₀In₁₇ oxide", "family": "amorphous oxide semiconductors", "design": {"base": "Zn", "second": "Ga", "second_percent": 20, "third": "In", "third_percent": 17, "fourth": null, "fourth_percent": 0}, "nominal_atomic_percent": {"Ga": 9.15, "In": 7.78, "O": 54.23, "Zn": 28.83}, "method": "One cell of this glass, which learned potentials quenched from the melt and DFT then relaxed. One cell's values scatter about the glass's. Springs kept the hot anions from pairing. So fast a quench leaves more disorder than a real glass has, and the composition may really crystallise or unmix. VASP then calculated the cells in r²SCAN+rVV10 at one k-point, without spin. A cell counts as relaxed if no force is over 0.15 eV/Å. A learned potential proposes how the ions follow a strain or a field, and directions in which it slides are pinned. That can leave one cell's modulus a fifth too high. The moduli are Voigt's averages, an upper bound. Neighbours are counted within 1.32 times the cation's usual distance to its three nearest anions, and their means are over the cations. The mean bond length averages each kind of bond's median. The formation energy is from the elements' crystals and molecules, whose runs had their own cutoff and k-meshes, with no correction. The electrons' responses are plain r²SCAN's. The spectrum is of independent electrons on a finer mesh, with the empty bands raised by HSE06's shift. Tauc's line is fitted where α is 30,000 to 200,000 per cm, and no gap is given where it ends well below the cells' lowest transitions. The index is at 633 nm, from ε∞ in a finite field, with that spectrum's dispersion.", "check_against_measurements": {"summary": "Against measurements on dense films and bulk glasses of oxides and oxynitrides, this method's mean error, and its root-mean-square error in a change, were: density 1% low and 5% (45 cases); Young's modulus 18% low and 21% (29 cases); index 1% high and 3% (34 cases); dielectric constant κ 3% low and 37% (76 cases); Tauc gap 13% low and 23% (31 cases, and 1 with no value). Over amorphous materials of all sorts, they were 1% high and 2% for 50 bond lengths, and 1% high and 13% for 53 coordination numbers. No formation energy or thermal conductivity was compared.", "properties": {"density": {"bar": "met", "least_change_taken_as_resolved": "12%"}, "Young's modulus": {"bar": "missed, with an error in a change of 21% (23% among films), against a bar of 11% and 64% for predicting no change", "least_change_taken_as_resolved": "26%"}, "refractive index": {"bar": "missed, with an error in a change of 4.1% among films, against a bar of 3.5% and 19% for predicting no change", "least_change_taken_as_resolved": "7%"}, "dielectric constant κ": {"bar": "missed, with an error in a change of 37% (45% among films), against a bar of 15% and 90% for predicting no change", "least_change_taken_as_resolved": "57%"}, "mean bond length": {"bar": "missed, with an error in a change of 2.7% among films, against a bar of 2% and 22% for predicting no change", "least_change_taken_as_resolved": "4%"}, "mean coordination number": {"bar": "missed, with an error in a change of 13% (15% among films), against a bar of 10% and 69% for predicting no change", "least_change_taken_as_resolved": "17%"}}}, "atoms_in_the_cell": {"Ga": 9, "In": 7, "O": 52, "Zn": 28}, "density_g_per_cm3": 5.697, "youngs_modulus_gpa": 84.68, "mean_coordination": 4.523, "mean_bond_length_angstrom": 1.992, "formation_energy_ev_per_atom": -1.691, "bulk_modulus_gpa": 98.531, "shear_modulus_gpa": 31.207, "failures": [], "structure_from_the_learned_potential": {"cubic_cell_side_angstrom": 10.629, "positions_angstrom": {"Ga": [[7.029, 6.356, 4.355], [4.167, 6.932, 9.104], [5.337, 8.707, 3.484], [5.706, 0.367, 1.176], [6.048, 9.288, 8.836], [1.49, 4.778, 5.255], [5.906, 0.844, 5.329], [4.198, 5.949, 6.333], [7.347, 3.505, 9.455]], "In": [[0.62, 10.185, 5.388], [2.444, 0.01, 8.26], [5.82, 7.375, 0.913], [9.663, 5.27, 7.508], [8.542, 8.698, 2.169], [8.35, 1.462, 7.039], [9.602, 9.031, 8.058]], "O": [[7.736, 4.92, 3.564], [9.622, 8.942, 5.929], [5.911, 6.119, 5.814], [2.369, 0.231, 10.256], [5.556, 2.956, 9.64], [1.227, 0.479, 3.628], [1.028, 5.812, 6.775], [7.419, 8.162, 4.019], [7.546, 9.681, 7.637], [0.675, 1.896, 0.921], [10.042, 4.937, 0.856], [2.584, 10.587, 6.13], [7.388, 4.333, 0.489], [3.613, 7.562, 7.082], [0.36, 3.9, 8.614], [5.987, 7.446, 8.601], [6.504, 1.731, 2.131], [6.393, 0.084, 10.095], [9.732, 9.953, 9.865], [1.555, 3.01, 5.676], [9.288, 2.738, 3.164], [2.164, 6.241, 2.273], [7.718, 0.612, 4.925], [4.274, 4.079, 2.181], [3.239, 5.264, 4.959], [5.467, 9.627, 5.115], [10.378, 0.75, 6.996], [2.513, 3.725, 10.422], [4.722, 5.842, 0.03], [1.33, 8.192, 4.869], [3.975, 0.972, 1.661], [7.857, 5.083, 8.621], [1.178, 8.912, 8.128], [2.335, 6.613, 9.663], [10.134, 7.61, 2.912], [3.335, 1.982, 7.907], [5.403, 6.858, 3.048], [4.5, 8.52, 10.32], [9.224, 3.372, 6.449], [7.835, 7.402, 0.72], [6.198, 9.379, 1.968], [4.39, 1.552, 4.515], [8.374, 2.04, 9.13], [3.917, 5.2, 7.996], [1.261, 8.806, 0.986], [4.621, 10.158, 8.022], [9.887, 7.015, 8.964], [6.268, 1.771, 6.86], [0.061, 5.211, 4.225], [3.548, 9.071, 2.885], [8.561, 6.368, 6.014], [8.951, 0.058, 1.732]], "Zn": [[3.828, 5.68, 3.172], [8.092, 1.188, 3.082], [5.271, 1.357, 8.473], [9.087, 4.052, 4.673], [1.841, 5.171, 8.485], [0.457, 10.567, 0.449], [8.352, 0.509, 10.388], [4.903, 2.513, 2.911], [0.369, 2.585, 7.143], [0.216, 5.837, 2.357], [3.132, 9.367, 0.753], [3.098, 1.943, 5.964], [7.711, 9.278, 5.622], [2.82, 5.456, 0.656], [7.051, 6.425, 7.375], [3.815, 3.535, 8.95], [8.522, 4.087, 1.969], [0.856, 7.87, 9.921], [1.673, 7.672, 6.705], [10.028, 7.242, 4.86], [8.748, 6.046, 10.338], [0.385, 3.527, 10.524], [2.668, 1.937, 0.555], [3.117, 0.265, 3.394], [1.61, 8.126, 2.882], [0.186, 1.747, 2.755], [4.06, 9.264, 6.344], [5.5, 4.154, 0.744]]}}, "structure_relaxed_by_dft": {"cubic_cell_side_angstrom": 10.607, "positions_angstrom": {"Ga": [[7.01, 6.343, 4.325], [4.156, 6.926, 9.076], [5.344, 8.695, 3.466], [5.686, 0.39, 1.168], [6.043, 9.277, 8.807], [1.479, 4.764, 5.219], [5.895, 0.845, 5.345], [4.186, 5.924, 6.319], [7.336, 3.495, 9.439]], "In": [[0.626, 10.144, 5.385], [2.449, 0.012, 8.239], [5.82, 7.368, 0.89], [9.642, 5.246, 7.493], [8.544, 8.704, 2.152], [8.338, 1.444, 7.041], [9.58, 9.01, 8.044]], "O": [[7.697, 4.885, 3.551], [9.607, 8.912, 5.917], [5.895, 6.125, 5.793], [2.374, 0.237, 10.23], [5.546, 2.933, 9.653], [1.203, 0.416, 3.596], [1.025, 5.779, 6.759], [7.412, 8.154, 3.994], [7.542, 9.698, 7.608], [0.661, 1.877, 0.905], [10.029, 4.935, 0.837], [2.581, 10.571, 6.102], [7.374, 4.338, 0.491], [3.61, 7.542, 7.09], [0.35, 3.877, 8.591], [6.006, 7.431, 8.597], [6.487, 1.761, 2.119], [6.374, 0.104, 10.06], [9.674, 9.873, 9.885], [1.543, 2.988, 5.631], [9.276, 2.739, 3.163], [2.152, 6.241, 2.268], [7.711, 0.621, 4.933], [4.237, 4.08, 2.172], [3.23, 5.249, 4.937], [5.468, 9.605, 5.108], [10.364, 0.73, 7.001], [2.503, 3.727, 10.396], [4.717, 5.836, 0.025], [1.356, 8.158, 4.875], [3.954, 0.985, 1.673], [7.834, 5.064, 8.586], [1.174, 8.906, 8.117], [2.32, 6.597, 9.637], [10.115, 7.615, 2.913], [3.314, 1.979, 7.897], [5.402, 6.845, 3.024], [4.487, 8.51, 10.291], [9.199, 3.35, 6.442], [7.834, 7.394, 0.722], [6.202, 9.378, 1.946], [4.383, 1.548, 4.513], [8.381, 2.031, 9.129], [3.905, 5.176, 7.982], [1.257, 8.786, 0.985], [4.607, 10.133, 7.988], [9.864, 6.993, 8.919], [6.257, 1.784, 6.873], [0.039, 5.215, 4.208], [3.552, 9.053, 2.87], [8.546, 6.342, 5.995], [8.95, 0.093, 1.751]], "Zn": [[3.817, 5.694, 3.159], [8.055, 1.216, 3.096], [5.275, 1.337, 8.487], [9.054, 4.038, 4.671], [1.834, 5.139, 8.478], [0.465, 10.538, 0.424], [8.346, 0.527, 10.403], [4.869, 2.519, 2.913], [0.38, 2.569, 7.123], [0.209, 5.843, 2.336], [3.126, 9.349, 0.762], [3.102, 1.957, 5.958], [7.699, 9.252, 5.599], [2.815, 5.459, 0.656], [7.041, 6.418, 7.348], [3.823, 3.519, 8.938], [8.519, 4.079, 1.961], [0.842, 7.845, 9.911], [1.659, 7.634, 6.723], [10.021, 7.213, 4.853], [8.717, 6.033, 10.306], [0.377, 3.505, 10.497], [2.659, 1.943, 0.549], [3.108, 0.26, 3.414], [1.609, 8.124, 2.886], [0.149, 1.687, 2.732], [4.037, 9.233, 6.309], [5.484, 4.148, 0.751]]}}, "run_times": ["melt and quench on the learned potential PET-MAD-S 1.6 (with VASP's single points, to correct its pressure), 6 runs (96 to 103 atoms): 2,869 to 5,038 s each on 16 vCPUs (AMD EPYC, Intel Xeon).", "r²SCAN+rVV10 relaxation in VASP, 6 runs (96 to 103 atoms): 859 to 4,167 s each on 16 vCPUs (AMD EPYC, Intel Xeon).", "r²SCAN response to a field in VASP, 4 runs (96 to 103 atoms): 2,244 to 3,612 s each on 16 vCPUs (AMD EPYC).", "r²SCAN+rVV10 force constants in VASP, 4 runs (96 to 103 atoms): 1,276 to 2,403 s each on 16 vCPUs (AMD EPYC, Intel Xeon).", "r²SCAN+rVV10 elastic constants in VASP, 6 runs (96 to 103 atoms): 2,217 to 3,230 s each on 16 vCPUs (AMD EPYC).", "HSE06 levels in VASP, 4 runs (96 to 103 atoms): 307 to 492 s each on 16 vCPUs (AMD EPYC).", "r²SCAN optical spectrum in VASP, 4 runs (96 to 103 atoms): 1,673 to 2,640 s each on 16 vCPUs (AMD EPYC, Intel Xeon)."]}